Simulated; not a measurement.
{"formula": "Y2NiRhO6", "space_group": "P2_1/c", "property": "plasma frequency and Fermi velocity", "method": {"name": "r²SCAN+U (U = 2.4 eV on Ni)", "program": "The DFT code and BoltzTraP2 26.3.1", "known_error": "In our tests on 28 metals, its plasma frequencies missed the measured ones by 13% in the median and were mostly too high, most of all in the magnets Fe and FeSn, at 1.7 and 2.6 times the measured."}, "notes": ["BoltzTraP2 interpolated the bands from 660 irreducible k-points. The sums over the Fermi surface are at 300 K, without spin–orbit coupling. The plasma frequency is Drude's, unscreened. All electrons are taken to have one mean free path λ, which isn't calculated. Correlations that make electrons heavier are left out.", "These figures depend on the U, and this method can leave a real Mott insulator metallic.", "These are the figures of the magnetic order that is given, and can change much with that order.", "The remaining notes are on the crystal's structure and ground state.", "r²SCAN+U can choose the wrong magnetic order, or give one to a crystal that really has none."], "caution": "Some of these results are doubtful; see the notes after them.", "structure": {"cell": {"a": 5.267, "b": 5.665, "c": 9.142, "beta": 124.45}, "sites": [["Y", "4e", 0.2217, 0.0787, 0.7476], ["Ni", "2a", 0, 0, 0], ["Rh", "2d", 0.5, 0, 0.5], ["O", "4e", 0.1252, 0.1923, 0.4406], ["O", "4e", 0.2603, 0.7, 0.4396], ["O", "4e", 0.3729, 0.0414, 0.2523]], "relaxed_in": "r²SCAN+U (U = 2.4 eV on Ni)", "starting_structure": "a calculated one from the Alexandria database"}, "values": {"plasma_frequency_eV": 0.48, "rms_fermi_velocity_1e5_m_per_s": 0.97, "resistivity_times_mean_free_path_1e-16_ohm_m2": 241, "lowest_plasma_frequency_eV": 0.42, "highest_plasma_frequency_eV": 0.56, "resistivity_times_mean_free_path_along_best_axis_1e-16_ohm_m2": 211, "resistivity_times_mean_free_path_along_worst_axis_1e-16_ohm_m2": 262, "spin_polarisation_of_current_percent": 100}, "ground_state": {"method": "r²SCAN+U", "program": "dft", "energy_above_hull_meV_per_atom": 16, "magnetic_order": "ferrimagnetic", "kind_of_order_is_decided_in_this_method": false}, "notes_on_the_results": {"notes": ["The plasma frequency is 0.56 eV at 9° from c, 0.43 at 9° from the normal to the bc plane and 0.42 along b, with a root mean square of 0.48.", "The resistivity times λ is 211 × 10⁻¹⁶ Ω m² at 3° from c, 256 along b and 262 at 3° from the normal to the bc plane, with a harmonic mean of 241.", "The mean plasma frequency is 0.48 eV for the majority spin and 0.01 eV for the minority spin, which add in squares. In these sums the two spins have 0.10 and 0.00 states per eV and atom. With one relaxation time, the current's spin polarisation is 100%, in favour of the majority spin.", "In this method it has few carriers, whose number rests on a slight overlap of the bands, so these figures are only rough.", "The remaining notes are on the crystal's structure and ground state.", "The magnetic order is undecided, since the lowest states are too close to rank with confidence.", "Against the structure on which the magnetic orders were first compared, the lowest one's relaxation strains the crystal by up to 1.4% and shifts atoms by up to 0.04 Å.", "The crystal comes out as a metal with its U, which suits insulators: a U favours moments, and an order of charges or orbitals that would open a gap can be missed.", "The ground state leaves out spin–orbit coupling, which is strong on Rh, and can change or remove the moments, and with them the order and any gap."]}, "run_times": {"this_property": ["r²SCAN+U single point with band energies, 6 runs (20 atoms, 480 k-points, spin-polarised): from 65 s (bands at 330 k-points) to 79 s (bands at 100 k-points) on 16 vCPUs (AMD EPYC), summing to 7.2 min.", "BoltzTraP2, band interpolation and Boltzmann transport, 3 runs (20 atoms, 9 bands): from 3 s (100 irreducible k-points) to 5 s (248 irreducible k-points) on 4 vCPUs (Intel Xeon), summing to 12 s.", "Together these used 1.9 vCPU-hours."]}}